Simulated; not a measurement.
{"fragment": "SiCl3OCH(CH2N(CH3)2)(CH3)", "formula": "SiC5H12NOCl3", "face": "δ-Ni₂Si(100)", "about": "Part of a network of reactions for the thermal atomic layer deposition of Ni2Si on itself. The slab was cut from the crystal at rev-vdW-DF2's lattice (a = 5.016, b = 3.715, c = 7.040 Å), and is 6.9 Å thick, with its lowest 44% of atoms held and Ni outermost. In rev-vdW-DF2 it had the lowest surface energy, by only 1 to 3%, of 57 endings of 9 low-index faces that aren't polar, each in its smallest cell, at chemical potentials midway between those of the film's equilibria with its two neighbouring solids. In rev-vdW-DF2's tests of this slab with Cl, CO and an adatom, a finer k-mesh than the energies' moved an energy of adsorption by up to 0.007 eV (0.5%), a wider cell (where the site was the same) by 0.009 eV (0.7%), and more held layers by 0.07 eV (5.0%), where the percentages are of those energies' mean size. The film is taken to be this form of the crystal, though it may grow in another, or be amorphous.", "method": "Plane-wave PAW DFT. rev-vdW-DF2 made the structures and vibrations, from starts that learned potentials proposed, and r²SCAN+rVV10, optB88-vdW and RPBE are single points on those structures. optB88-vdW is close kin to rev-vdW-DF2, so their agreement shows little, and RPBE has no dispersion, so it binds large fragments too weakly. A star marks what is adsorbed. Each fragment is alone in its cell on a clean face, where a film that grows is crowded and rough. Energies are electronic, with no zero-point energy unless they say so. The slab is Ni72Si36, with its lowest 48 atoms held, in a cell of 1.57 nm² by 25 Å, with a dipole correction. Its k-mesh is 2×2 shifted for structures and 2×2 shifted for energies, which are extrapolated from a Gaussian smearing of 0.2 eV. Each energy had a search for lower electronic states. rev-vdW-DF2's also tested for a magnet, and the other methods have spin only where it found one. Free molecules and solids were relaxed in rev-vdW-DF2 too, in cells and meshes of their own, and each method has one cutoff for them and the slab. Atoms count as bonded within 1.22 times the sum of their covalent radii plus 0.1 Å, and hollows of different stacking aren't told apart. Wavenumbers are with the slab held still, so by the reduced mass the stretch of a bond to one of its atoms is too low, by up to about half where that atom is much the lighter.", "search": "The learned potential PET-MAD relaxed 112 starts, which were made by bringing the free molecule down onto the face, so a form that lies behind a barrier isn't among them. It then tried 96 changes to the lowest. Another learned potential relaxed 144 more starts. DFT relaxed 4 of the proposed structures.", "known_errors": ["Against 9 binding energies of H, O and small molecules on Ru, Rh and Ir, derived from measurements, the mean absolute error was 0.33 eV (29% of the mean size) in rev-vdW-DF2, 0.49 (43%) in r²SCAN+rVV10, 0.33 (29%) in optB88-vdW and 0.29 (25%) in RPBE. In rev-vdW-DF2, all of them were too strong. RPBE's error is mostly that of NH₃ and two alkanes, which it binds too weakly or not at all. In rev-vdW-DF2, 7 differences between them of over 0.2 eV (0.61 on average) were 25% off, and 100% had the right sign. So rev-vdW-DF2 missed our pass mark (0.2 eV and 25%, with differences under 50% off and 85% right in sign). Trends between faces are barely tested. No measured case had a halogen, a precursor or a large ligand, or was on Mo or a compound.", "A random 75 early fragments were searched again, about three times as hard and from another seed. In rev-vdW-DF2 that found a state over 0.1 eV lower (3% of a mean formation energy) in 6 of them, by at most 0.8 eV. The larger ones among them had had about 50 to 65 starts on PET-MAD, where later ones have 112."], "first_starts_that_became_something_else_on_PET-MAD": {"cyclo[CH(CH3)CH2N(CH3)2SiCl3O]*": 34}, "adsorption_energy_eV": {"reaction": "SiCl3OCH(CH2N(CH3)2)(CH3)(g) → SiCl3OCH(CH2N(CH3)2)(CH3)*", "rev-vdW-DF2": -1.74, "r²SCAN+rVV10": -1.99, "optB88-vdW": -1.89, "RPBE": 0.02, "range": "2.01 eV, 143% of their mean size (0.25 eV without RPBE)", "signs": "too near zero to tell"}, "formation_energy_eV": {"reaction": "5 CH4(g) + NH3(g) + H2O(g) + SiH4(g) + 3 HCl(g) → SiCl3OCH(CH2N(CH3)2)(CH3)* + 10 H2(g)", "rev-vdW-DF2": -0.57, "r²SCAN+rVV10": -0.45, "optB88-vdW": -0.91, "RPBE": 3.02, "range": "3.93 eV, 318% of their mean size (0.46 eV without RPBE)", "signs": "differ, but only by RPBE's"}, "desorption": {"about": "Whole, by detailed balance with an ideal gas, assuming that every collision sticks with no barrier, on 15 sites a nm². It may react sooner. The adsorbate's atoms vibrate harmonically on a rigid slab, with imaginary modes and those under 50 cm⁻¹ raised to that, which understates the entropy of what is loosely bound.", "°C": [200, 300, 400], "rev-vdW-DF2_zero_point_change_on_adsorbing_eV": 0.03, "free_energy_of_adsorption_at_10_Pa_eV": {"rev-vdW-DF2": [-0.25, 0.05, 0.35], "r²SCAN+rVV10": [-0.5, -0.21, 0.09], "optB88-vdW": [-0.39, -0.1, 0.2]}, "log10_rate_constant_per_s": {"rev-vdW-DF2": [1.1, 4.1, 6.2], "r²SCAN+rVV10": [-1.6, 1.9, 4.3], "optB88-vdW": [-0.5, 2.8, 5.1], "range": [2.7, 2.2, 1.9]}, "unbound_at_this_structure_or_too_weakly_bound_for_a_rate_in": ["RPBE"]}, "in_rev-vdW-DF2": {"bonded": "N to 1 Ni; Cl to 1 Ni", "bonds_to_the_slab_Å": {"N10–Ni(s)": [2.08], "Cl22–Ni(s)": [2.56]}, "own_bonds_Å": {"C1–C5": 1.52, "C5–C7": 1.53, "C7–N10": 1.5, "N10–C11": 1.48, "N10–C15": 1.49, "C5–O19": 1.46, "O19–Si20": 1.61, "Si20–Cl21": 2.04, "Si20–Cl22": 2.09, "Si20–Cl23": 2.04}, "bader_charge_e": 0.03, "bader_charges_e": {"C1": 0.01, "C5": 0.44, "C7": 0.29, "N10": -0.92, "C11": 0.29, "C15": 0.29, "O19": -1.36, "Si20": 2.95, "Cl21": -0.72, "Cl22": -0.73, "Cl23": -0.74}, "work_function_eV": {"clean": 4.96, "with_it": 4.26}, "d_band_centre_of_the_bonded_atoms_when_clean_eV": -1.34, "largest_move_of_a_slab_atom_Å": 0.16, "wavenumbers_cm-1": "22 29 40 51 65 66 77 95 116 153 167 181 191 210 223 234 255 281 302 318 328 351 391 442 456 505 517 537 594 713 819 878 912 960 990 1022 1047 1077 1084 1103 1142 1164 1213 1261 1269 1318 1353 1365 1387 1396 1418 1425 1427 1430 1436 1444 1450 2763 2886 2894 2900 2915 2963 2987 2991 3001 3025 3044 3056", "poses_and_their_eV_above_it_on_the_structures_mesh": [["N to 1 Ni; O to 1 Ni; Cl to 1 Ni", 0.0], ["N to 1 Ni; Cl to 1 Ni", 0.0], ["N to 1 Ni; Cl to 1 Ni", 0.06], ["N to 1 Ni; O to 1 Ni; Cl to 1 Ni", 0.09]], "structure_Å": "C1 0.00 0.00 2.60; H2 0.62 0.89 2.43; H3 -0.45 0.06 3.60; H4 -0.80 0.00 1.84; C5 0.83 -1.26 2.48; H6 1.27 -1.35 1.45; C7 -0.03 -2.49 2.77; H8 -1.04 -2.29 2.36; H9 -0.12 -2.58 3.87; N10 0.38 -3.82 2.21; C11 1.72 -4.19 2.72; H12 2.48 -3.50 2.33; H13 1.97 -5.20 2.37; H14 1.74 -4.17 3.83; C15 -0.60 -4.81 2.74; H16 -0.60 -4.80 3.85; H17 -1.60 -4.57 2.37; H18 -0.32 -5.81 2.39; O19 1.92 -1.20 3.44; Si20 3.37 -0.50 3.46; Cl21 3.86 -0.22 5.41; Cl22 3.46 1.39 2.55; Cl23 4.78 -1.68 2.57; Ni(s) 0.30 -3.97 0.14; Ni(s) 4.01 1.86 0.10"}, "run_times": ["a search for a fragment's poses with the learned potential PET-MAD (131 atoms): 1,769 s on 16 vCPUs (Intel Xeon).", "relaxations with a learned potential, and not DFT (131 atoms): 26 s on one shared H100.", "rev-vdW-DF2 relaxation of a slab, 5 runs (108 to 131 atoms): 70 to 477 s each on 16 vCPUs (AMD EPYC, Intel Xeon).", "rev-vdW-DF2 single point on a slab, with a search for lower electronic states, 4 runs (108 to 131 atoms): 65 to 1,430 s each on 16 vCPUs (AMD EPYC, Intel Xeon).", "r²SCAN+rVV10 single point on a slab, with a search for lower electronic states, 2 runs (108 to 131 atoms): 272 to 377 s each on 16 vCPUs (AMD EPYC, Intel Xeon).", "optB88-vdW single point on a slab, with a search for lower electronic states, 2 runs (108 to 131 atoms): 72 to 76 s each on 16 vCPUs (AMD EPYC).", "RPBE single point on a slab, with a search for lower electronic states, 2 runs (108 to 131 atoms): 62 to 70 s each on 16 vCPUs (AMD EPYC, Intel Xeon).", "rev-vdW-DF2 force constants of an adsorbate by finite differences in the DFT code, 4 runs (131 atoms): 1,087 to 1,901 s each on 16 vCPUs (AMD EPYC, Intel Xeon)."]}